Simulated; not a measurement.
{"film": "amorphous In–Ga–Zn oxide (In:Ga:Zn = 1:1:4)", "defect": "one H in an oxygen vacancy", "method": "Plane-wave PAW DFT in VASP 6.6.1, with the potentials In_d, Ga_d_GW, Zn, O and H, at 450 eV, in a periodic amorphous cell of about 72 metal atoms, made self-consistent at the one k-point (¼, ¼, ¼). Each run begins with a rough one in PBEsol, which in a charged cell gives a BRMIX warning, as it starts from neutral atoms. Every run is a single point at a structure that r²SCAN relaxed in our DFT code, in a cell that a learned potential had quenched. A defect's structure is a minimum from a search about one site. It needn't be the lowest there, nor its charge the stable one. The cell has one defect for about 100 O, and a uniform background cancels any charge. Its O are matched to the perfect film's by the least movement, which also names any vacant site, and a distance from the defect is from the nearest of that site and its H. r²SCAN and LAK are meta-GGAs, and HSE06 is a screened hybrid. A quadrupole coupling, as NMR sees it, is C_Q = eQV_zz/h, where V_zz is the largest principal value in size of the electric field gradient at the nucleus, with the atoms at rest and no spin. η is that tensor's asymmetry, from 0 to 1, and near 1 the sign of C_Q means little. Q is 2.85783 for ²H, −25.58 for ¹⁷O, 772 for ¹¹⁵In, 107 for ⁷¹Ga and 122 for ⁶⁷Zn, in mb (Pyykkö, Mol. Phys. 116, 1328, 2018), the last good to 8%. The cores are frozen, so their polarisation is left out. The atoms described are any H, any hydroxyl's O, the nearest metal to any H on metal and, where electrons are trapped, the nearby metal or pair of metals whose spheres gain most s electrons in r²SCAN. Beside an H, those must also match the metals that hold the electrons in our DFT code. If that leaves no O or no metal, the most changed one is added, which is that within 4 Å whose 1s level the defect moves most, up or down. In, Ga and Zn count as bonded to O within 2.65, 2.35 and 2.5 Å, and to H within 2.45, 2.2 and 2.25, and H to O within 1.3.", "film's_making": "The film is modelled by 6 cubic, periodic and stoichiometric cells of 156 atoms, with no surface and no hydrogen of their own. A learned potential cooled each from a melt, at 10 K/ps from 1,900 to 700 K, at no pressure. 2 more of this film's cells were dropped for beginning to crystallise. r²SCAN relaxed the cells to zero pressure, though a cube keeps a shear stress of about 1 GPa, and aged them: it put a vacancy (neutral, and +2) or a proton at each O, or a hydride beside each metal atom, relaxed, undid that and relaxed again, and kept any form that was over 0.04 eV lower with no O–O or metal–metal bond. A wider search can still find lower ones. A sputtered or ALD film isn't made so, and its structure may differ.", "known_errors": "Against PySCF's r²SCAN with all electrons in 11 small molecules, the gradients at In, Ga and Zn were on average 10 to 12% too small with the usual potentials, and 2 to 4% with semicore ones, which free the next s and p shells. With either they were about 4% too small at O, and 3% too large at H. In four cells of amorphous InGaZnO₄, semicore potentials raised In's by 10%, Ga's by 9% and Zn's by 4%. No value here is corrected for that. In five defects' cells with the usual potentials, a cutoff of 600 eV or four k-points moved an element's in r²SCAN by under 1% on average. No larger cell was tried, and no second code has repeated a film.", "lab_check": "Against seven measured couplings of Zn, Ga and O in crystalline oxides and hydroxides, r²SCAN's median miss was 20%, which misses our bar of 15%, LAK's 20% and HSE06's 18%. r²SCAN's were 20 to 26% too small at three Ga, 43% at the one Zn, and up to 17% too large at three O. With semicore potentials, which we tried afterwards, its median miss was 18%. We found none at In or H, or in a film.", "series": "Quadrupole couplings: single H atoms in oxygen vacancies in amorphous In–Ga–Zn oxide (In:Ga:Zn = 1:1:4)", "cell": {"name": "cell 1, site 103", "atoms_with_no_defect": "In12 Ga12 Zn48 O84", "side_Å": 12.49, "film's_density_g/cm³": 5.7}, "charge": "+1", "hydrogen_is": "H on metal", "metals_about_the_vacant_site_in_the_perfect_film": "Zn4", "atoms_within_4_Å_of_the_defect_or_described_below,_by_their_numbers_in_this_cell,_xyz_in_Å": "the vacant site: -0.07 0.36 0.14; H 155: 0.00 0.00 0.00; Zn 56: -0.01 0.06 -1.70; Zn 38: -0.07 -1.70 0.55; Zn 69: 0.57 2.62 -0.10; O 119: 1.94 -1.39 1.32; Zn 36: 2.44 0.61 1.33; O 106: -1.44 -1.15 -2.27; Zn 62: -2.55 1.85 0.59; O 148: 1.62 2.41 1.52; O 138: -2.25 -2.06 0.01; O 152: 1.61 -0.77 -2.48; O 118: -0.21 1.79 -2.57; O 95: -1.30 3.16 -0.13; O 122: -2.59 0.64 2.07; O 86: 0.52 -3.14 -0.68; O 81: -3.10 0.93 -1.03; O 91: -0.66 -2.24 2.38; Ga 12: -2.98 -0.88 -1.25; In 11: -1.30 -0.43 3.22; O 98: 2.13 2.82 -1.17; O 128: 0.22 0.87 3.74; Zn 60: -1.27 -3.13 -1.58; Zn 68: 3.29 -0.05 -1.84; Zn 52: 1.57 -2.70 -2.33; Zn 29: 0.62 2.67 3.21; O 151: 3.90 0.76 -0.08", "nuclei": [{"nucleus": "²H of atom 155", "is": "an H on metal", "neighbours_(and_how_many_O_each_metal_has)": "Zn at 1.70 Å (3 O), Zn at 1.79 Å (4 O); nearest O at 2.73 and 2.92 Å", "C_Q_MHz": {"r²SCAN": 0.038, "LAK": 0.039, "HSE06": 0.039}, "η": {"r²SCAN": 0.81, "LAK": 0.81, "HSE06": 0.83}}, {"nucleus": "¹⁷O of atom 95", "is": "the most changed O within 4 Å", "neighbours_(and_how_many_O_each_metal_has)": "Zn at 1.95 Å (3 O), Zn at 1.95 Å (4 O), In at 2.17 Å (5 O), In at 2.29 Å (5 O)", "from_the_defect_Å": 3.07, "in_the_perfect_film": "Zn at 2.01 Å (4 O), Zn at 2.03 Å (4 O), In at 2.14 Å (5 O), In at 2.22 Å (5 O)", "moved_from_there_Å": 0.08, "in_the_perfect_film_in_r²SCAN": {"C_Q_MHz": 2.13, "η": 0.48}, "C_Q_MHz": {"r²SCAN": -1.07, "LAK": -1.0, "HSE06": -1.09}, "η": {"r²SCAN": 0.8, "LAK": 0.7, "HSE06": 0.95}}, {"nucleus": "⁶⁷Zn of atom 56", "is": "the nearest metal to an H on metal", "neighbours": "O at 1.95, 1.96 and 1.98 Å; H at 1.70 Å; nearest metal Zn at 2.86 Å", "from_the_defect_Å": 1.7, "in_the_perfect_film": "O at 1.95, 1.96, 1.97 and 1.99 Å; nearest metal Zn at 2.93 Å", "moved_from_there_Å": 0.13, "in_the_perfect_film_in_r²SCAN": {"C_Q_MHz": -5.1, "η": 0.96}, "C_Q_MHz": {"r²SCAN": -5.8, "LAK": -5.9, "HSE06": -6.1}, "η": {"r²SCAN": 0.63, "LAK": 0.59, "HSE06": 0.49}}], "other_atoms_within_4_Å": {"columns": "the atom (and its neighbours), its distance from the defect in Å, C_Q in MHz in the perfect film in r²SCAN, the same here in r²SCAN, LAK and HSE06, and η here in r²SCAN", "rows": ["Zn 38 (4 O and 1 H, was 5 O) 1.79 8.1 -9.1 -9.2 -9.3 0.52", "Zn 69 (3 O, was 4 O) 2.36 20.1 42.3 43.1 42.9 0.36", "O 119 (Zn4) 2.73 -3.26 -3.36 -3.29 -3.45 0.89", "Zn 36 (4 O) 2.80 16.3 17.7 18.1 17.8 0.47", "O 106 (GaZn3) 2.92 2.16 2.26 2.07 2.35 0.44", "Zn 62 (4 O) 2.93 15.3 26.8 27.4 27.4 0.49", "O 148 (InZn3) 3.00 -3.47 -3.19 -3.12 -3.29 0.51", "O 138 (GaZn3) 3.05 2.67 2.97 2.82 3.09 0.24", "O 152 (Zn4) 3.06 -0.96 -1.13 -1.10 -1.13 0.47", "O 118 (InZn3) 3.07 -3.16 -2.95 -2.80 -3.11 0.68", "O 122 (In2Zn) 3.18 2.97 5.17 4.76 5.43 0.58", "O 86 (InZn3) 3.25 -1.81 -1.95 -1.89 -2.03 0.85", "O 81 (GaZn2) 3.29 3.51 -3.76 -3.59 -3.90 0.52", "O 91 (InZn3) 3.33 -3.43 -3.19 -3.03 -3.33 0.79", "Ga 12 (4 O) 3.35 15.8 15.0 15.0 15.7 0.87", "In 11 (4 O) 3.40 -143 -141 -139 -150 0.64", "O 98 (GaZn3) 3.56 1.69 1.91 1.94 1.95 0.75", "O 128 (InGaZn) 3.65 4.23 4.33 3.91 4.59 0.90", "Zn 60 (5 O) 3.73 -13.9 -14.0 -14.3 -14.5 0.60", "Zn 68 (4 O) 3.77 21.4 21.4 21.7 21.8 0.83", "Zn 52 (4 O) 3.90 10.4 10.9 11.2 11.1 0.59", "Zn 29 (4 O) 3.91 14.6 -13.0 -13.3 -13.5 0.86", "O 151 (GaZn3) 3.97 -1.35 -1.32 -1.26 -1.44 0.68"]}, "run_times": ["r²SCAN ground state, with core levels and field gradients, in VASP, 2 runs (156 atoms): 521 to 739 s each on 16 vCPUs (AMD EPYC).", "LAK ground state, with core levels and field gradients, in VASP (156 atoms): 639 s on 16 vCPUs (AMD EPYC).", "HSE06 ground state, with core levels and field gradients, in VASP (156 atoms): 2,330 s on 16 vCPUs (Intel Xeon)."]}